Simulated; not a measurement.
{"film": "amorphous In–Zn oxide (In:Zn = 1:3)", "defect": "one added H", "method": "Plane-wave PAW DFT in VASP 6.6.1, with the potentials In_d, Ga_d_GW, Zn, O and H, at 450 eV, in a periodic amorphous cell of about 72 metal atoms, made self-consistent at the one k-point (¼, ¼, ¼). Each run begins with a rough one in PBEsol, which in a charged cell gives a BRMIX warning, as it starts from neutral atoms. Every run is a single point at a structure that r²SCAN relaxed in our DFT code, in a cell that a learned potential had quenched. A defect's structure is a minimum from a search about one site. It needn't be the lowest there, nor its charge the stable one. The cell has one defect for about 100 O, and a uniform background cancels any charge. Its O are matched to the perfect film's by the least movement, which also names any vacant site, and a distance from the defect is from the nearest of that site and its H. r²SCAN and LAK are meta-GGAs, and HSE06 is a screened hybrid. A shift is a core electron's binding energy, as XPS sees it, less its element's mean in the perfect cell. An initial-state shift has no hole, and is that of the depth of r²SCAN's 1s level, for the metals too. A shift with the hole comes from the cost in total energy of taking an electron from one atom's O 1s, In 3d, Ga 2p or Zn 2p shell and out of the cell, while the valence electrons relax, without spin, and the atoms and the other core electrons are held. That cost less the 1s level's depth is set against its mean over eight O, or two atoms of that metal, drawn at random from the perfect cell, and the difference is added to the initial-state shift. A defect's cell is aligned with the perfect one on the levels of the half of the atoms that lie furthest from the defect. The atoms described are any hydroxyl's O, the nearest metal to any H on metal and, where electrons are trapped, the nearby metal or pair of metals whose spheres gain most s electrons in r²SCAN. Beside an H, those must also match the metals that hold the electrons in our DFT code. If that leaves no O or no metal, the most changed one is added, which is that within 4 Å whose 1s level the defect moves most, up or down. In, Ga and Zn count as bonded to O within 2.65, 2.35 and 2.5 Å, and to H within 2.45, 2.2 and 2.25, and H to O within 1.3.", "film's_making": "The film is modelled by 7 cubic, periodic and stoichiometric cells of 153 atoms, with no surface and no hydrogen of their own. A learned potential cooled each from a melt, at 30 K/ps from 1,900 to 700 K, at no pressure. Most compositions were cooled more slowly, but those like this one then tend to crystallise. 3 more of this film's cells were dropped for beginning to crystallise. r²SCAN relaxed the cells to zero pressure, though a cube keeps a shear stress of about 1 GPa, and aged them: it put a vacancy (neutral, and +2) or a proton at each O, or a hydride beside each metal atom, relaxed, undid that and relaxed again, and kept any form that was over 0.04 eV lower with no O–O or metal–metal bond. A wider search can still find lower ones. A sputtered or ALD film isn't made so, and its structure may differ.", "known_errors": "An initial-state shift can have the wrong sign beside a defect: in our first 450 or so defects, r²SCAN's hole added 0.4 to 1.0 eV at a hydroxyl, and took 0.3 to 1.0 eV from a metal with trapped electrons, 0.2 ± 0.1 from a hydride's metal and 0.1 ± 0.2 from an O beside a vacancy. Beside a charged defect that was alone, with no free carriers, the shifts would be roughly 0.2 eV higher for each positive charge and lower for each negative one, which can be 100% of them, and that isn't added. The few drawn atoms leave the zero of the shifts with a hole unsure by about 0.04 eV, or 8% of a shift of 0.5 eV. In five defects' cells, a cutoff of 600 eV or four k-points moved r²SCAN's shifts by at most 0.01 eV, or 2% of their mean size. Between gases, such shifts were within about 5% of those of PySCF with all electrons, though each metal had only two or three gases. No larger cell was tried, and no second code has repeated a film.", "lab_check": "Against hydroxyls' measured O 1s shifts in eight crystalline hydroxides and oxyhydroxides, r²SCAN's were 14% (0.16 eV) off on average, mostly too small, which passes our bar of 25%. LAK's and HSE06's were 12% off. In amorphous InGaZnO₄, ZnGa₂O₄ and ZnAl₂O₄, seven separations of O 1s from a metal's line, less the same in that metal's own oxide, were 92% (0.23 eV) off in r²SCAN, which misses that bar, though the sources themselves scatter by 0.1 to 0.3 eV. The shifts of metal–metal bonds in GaSe and InSe had the right sign and were 33% too small, but are too few for a test. No shift at a vacancy or a hydride was checked.", "series": "XPS shifts: added H atoms in amorphous In–Zn oxide (In:Zn = 1:3)", "cell": {"name": "cell 5, site 138", "atoms_with_no_defect": "In18 Zn54 O81", "side_Å": 12.4, "film's_density_g/cm³": 6.03}, "charge": "+1", "hydrogen_is": "a hydroxyl", "atoms_within_4_Å_of_the_defect_or_described_below,_by_their_numbers_in_this_cell,_xyz_in_Å": "H 153: 0.00 0.00 0.00; O 101: 0.16 -0.93 -0.50; O 138: -0.09 1.21 0.56; Zn 55: 0.91 0.30 2.18; Zn 69: -0.74 -2.28 0.52; In 16: -0.40 -0.36 -2.50; In 8: 2.31 -1.12 -0.73; In 1: -1.98 1.82 -0.08; In 10: 1.03 2.32 -0.91; O 123: -2.25 0.32 -1.52; O 85: 2.40 -0.75 1.51; O 74: 2.61 0.90 -1.13; O 116: -1.54 -1.61 2.23; O 106: 0.47 1.59 -2.96; O 152: 1.47 -1.37 -2.84; O 141: -1.97 -2.79 -0.94; Zn 70: -3.25 -1.26 -0.89; O 73: -0.83 3.35 -1.24; O 148: 0.84 2.16 2.87; O 140: -3.52 0.81 1.05; O 115: 2.27 -3.11 -0.11", "atoms": [{"line": "O 1s of atom 101", "is": "a hydroxyl's O", "neighbours_(and_how_many_O_each_metal_has)": "Zn at 1.91 Å (4 O), In at 2.16 Å (5 O), In at 2.17 Å (6 O); H at 1.073 Å", "from_the_defect_Å": 1.07, "in_the_perfect_film": "Zn at 1.90 Å (4 O), In at 2.10 Å (5 O), In at 2.12 Å (6 O)", "moved_from_there_Å": 0.26, "initial-state_shift_in_r²SCAN_eV": 0.49, "of_which_the_change_from_the_perfect_film_eV": 0.95, "shift_with_the_hole_eV": {"r²SCAN": 0.99, "LAK": 1.07, "HSE06": 1.02}}, {"line": "In 3d of atom 8", "is": "the most changed metal within 4 Å", "neighbours": "O at 2.08, 2.09, 2.17, 2.26, 2.28 and 2.28 Å; nearest metal Zn at 3.01 Å", "from_the_defect_Å": 2.67, "in_the_perfect_film": "O at 2.08, 2.08, 2.12, 2.27, 2.28 and 2.34 Å; nearest metal Zn at 3.02 Å", "moved_from_there_Å": 0.11, "initial-state_shift_in_r²SCAN_eV": -0.27, "of_which_the_change_from_the_perfect_film_eV": 0.3, "shift_with_the_hole_eV": {"r²SCAN": -0.23, "LAK": -0.23, "HSE06": -0.26}}], "other_atoms_within_4_Å": {"columns": "the atom (and its neighbours), its distance from the defect in Å, its initial-state shift in r²SCAN, and the change in that from the perfect film, in eV", "rows": ["O 138 (In2Zn, was In3Zn) 1.34 0.04 0.00", "Zn 55 (4 O) 2.38 0.21 0.01", "Zn 69 (4 O) 2.45 0.02 0.15", "In 16 (5 O) 2.56 0.15 0.28", "In 1 (5 O) 2.69 0.09 0.10", "In 10 (5 O) 2.69 0.23 0.17", "O 123 (In2Zn2) 2.73 -0.14 0.01", "O 85 (InZn3) 2.93 -0.15 0.05", "O 74 (In3) 2.98 -0.38 0.14", "O 116 (InZn3) 3.15 -0.05 0.06", "O 106 (In2Zn2) 3.39 0.36 0.18", "O 152 (In2Zn2) 3.48 -0.09 0.12", "O 141 (InZn3) 3.54 -0.07 -0.01", "Zn 70 (4 O) 3.60 -0.01 0.01", "O 73 (In2Zn2) 3.67 0.06 0.34", "O 148 (In2Zn2) 3.69 -0.01 0.24", "O 140 (In2Zn2) 3.76 0.11 0.06", "O 115 (InZn3) 3.86 -0.31 0.13"]}, "initial-state_shifts_in_r²SCAN_of_the_cell's_80_O_other_than_a_hydroxyl's": {"mean_change_from_the_perfect_film_of_the_12_within_4_Å_eV": 0.11, "greatest_eV": {"here": 0.89, "at_the_same_sites_in_the_perfect_film": 0.92}, "number_over_+0.8_eV": {"here": 1, "at_the_same_sites_in_the_perfect_film": 1}}, "rough_addition_to_the_shifts_beside_the_defect_if_it_were_alone,_with_no_background_or_free_carriers,_as_a_point_charge_in_the_film's_calculated_static_permittivity_eV": 0.2, "mean_seconds_for_one_hole_on_16_vCPUs,_with_the_last_two_starting_from_r²SCAN's_orbitals": {"the start in PBEsol": 164, "r²SCAN": 287, "LAK": 342, "HSE06": 1579}, "run_times": ["r²SCAN ground state, with core levels and field gradients, in VASP, 2 runs (153 to 154 atoms): 340 to 571 s each on 16 vCPUs (AMD EPYC, Intel Xeon).", "single points with a core hole in r²SCAN, then LAK, then HSE06, in VASP, 2 runs (154 atoms): 1,863 to 2,884 s each on 16 vCPUs (AMD EPYC, Intel Xeon).", "LAK ground state, with core levels and field gradients, in VASP (154 atoms): 601 s on 16 vCPUs (AMD EPYC).", "HSE06 ground state, with core levels and field gradients, in VASP (154 atoms): 2,243 s on 16 vCPUs (AMD EPYC)."]}